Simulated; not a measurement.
{"formula": "UOs4B4", "space_group": "I4_1/acd", "property": "Bader charges", "method": {"name": "r²SCAN, with Bader's analysis of the density", "program": "our DFT code", "known_error": "In our tests on over 100 crystals, our DFT code's and VASP's mean charges of an element differed by 0.01 e in the median, and by about 0.3 e at most, in perchlorates, where our DFT code's match a calculation with all the electrons."}, "notes": ["A Bader charge is not an oxidation state: in a salt it's usually smaller, and in an alloy it also counts how the atoms share the space.", "Our own script averages the atoms' charges, and gives any maximum of the density on a bond between two like atoms of a non-metal or metalloid to those atoms.", "Electrons between the atoms, as in an electride, count as an atom's unless the density has a maximum there.", "The values leave out spin–orbit coupling.", "The remaining notes are on the crystal's structure and ground state.", "A real form can lie above another if it is made at high pressure or temperature. DFT can also misrank two forms, as r²SCAN puts rutile above anatase, and hcp Co above bcc.", "A partly filled 5f shell has several states in r²SCAN, and a calculation can end in one that is up to 0.1 eV per atom above the lowest, with another gap and another ranking of the magnetic orders. In our tests, r²SCAN's volumes for metals with moments on uranium ran from 4% too small to 7% too large.", "DFT can miss strong correlation in the 5f bands of uranium, so the real states at the Fermi level may be quite different.", "r²SCAN can give a metal moments that are too large, or that the real one lacks, and can choose the wrong order."], "caution": "The crystal's structure or ground state is in some doubt; see the notes after the results.", "structure": {"origin_choice": 2, "cell": {"a": 7.524, "c": 15.134}, "sites": [["U", "8b", 0, 0.25, 0.125], ["Os", "32g", 0.1136, 0.1009, 0.4364], ["B", "32g", 0.1451, 0.0821, 0.2931]], "relaxed_in": "r²SCAN", "starting_structure": "a calculated one from the Materials Project"}, "values": {"mean_charges_e": {"U": 1.75, "Os": -0.26, "B": -0.17}, "mean_basin_volumes_Å3": {"U": 17.2, "Os": 15.3, "B": 7.2}}, "ground_state": {"method": "r²SCAN", "program": "our DFT code", "energy_above_hull_meV_per_atom": 49, "magnetic_order": "antiferromagnetic"}, "notes_on_the_results": {"notes": ["The remaining notes are on the crystal's structure and ground state.", "Another structure of this formula, one built by analogy with a form of ThOs₄B₄, in space group P4_2/n, lies 39 meV per atom below the crystal.", "The ground state's moments on uranium are the spins alone, without the orbital moments that spin–orbit coupling brings. The real moments on uranium, and their order, may be quite different, and in many such metals they vanish.", "Spin–orbit coupling takes the ground state's density of states at the Fermi level from 0.14 to 0.27 per eV per atom."]}, "run_times": {"this_property": ["Our DFT code, r²SCAN single point with Bader charges (36 atoms, 200 k-points, spin-polarised): 2.5 min on 16 vCPUs (Intel Xeon)."]}}